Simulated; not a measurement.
{"material": "A free film of tetragonal (P4₂/nmc) ZrO2 with (110) faces, 6 layers of cations thick, at its crystal's own lattice, with 2 × (H2O taken up) on each face of the cell", "series": ["A free film of tetragonal (P4₂/nmc) ZrO2 with (110) faces, 6 layers of cations thick, at its crystal's own lattice, with both faces ended alike. What changes is the ending.", "A free film of a compound in the phase tetragonal (P4₂/nmc) with (110) faces, 6 layers of cations thick, at its crystal's own lattice, with 2 × (H2O taken up) on each face of the cell. What changes is the compound.", "A free film of ZrO2 with faces that come from the fluorite cube's {100}, 6 layers of cations thick, at its crystal's own lattice, with 2 × (H2O taken up) on each face of the cell. What changes is the phase and its face.", "A free film of tetragonal (P4₂/nmc) ZrO2 with (110) faces, 6 layers of cations thick, at its crystal's own lattice, with n × (H2O taken up) on each face of the cell. What changes is the number n.", "A free film of tetragonal (P4₂/nmc) ZrO2 with (110) faces, at its crystal's own lattice, with 2 × (H2O taken up) on each face of the cell. What changes is the thickness."], "method": "Plane-wave PAW DFT in VASP 6.6.1, with static nuclei and a 600 eV cutoff, on a neutral periodic film of Zr12O28H8 with 14 Å of vacuum and a dipole correction. It was cut from the crystal's r²SCAN+rVV10 structure (indexed on a cell of 3.595, 3.595 and 5.204 Å at 90.0°, 90.0° and 90.0°), with a face of 5.084 × 5.204 Å at 90.0°. Energies are on a 2×2 k-mesh that is shifted off Γ. Levels are on a 2×2 one with Γ, which can miss a band's edge, and so are HSE06's energies, as differences from r²SCAN+rVV10's. One-shot HSE06 is HSE06's energy and levels on r²SCAN+rVV10's orbitals, without self-consistency. There is no vibrational energy, substrate or electrode. The learned potential PET-MAD, with an electrostatic term of ours, relaxed 543 arrangements of a face on 1 cut of the crystal, with the inside held, and then 24 whole films. It also relaxed 1 start made from the forms that like films take at another thickness or strain, in a smaller cell or in a like compound. With steps from PET-MAD, r²SCAN+rVV10 relaxed 1 structure. No larger cell was searched, and no other phase unless this film or a like one fell into it. Every atom was free, with no symmetry. The other functionals' values are single points on that structure and on its crystal's. By our own marks, a film keeps its phase if at most a twentieth of its middle layers' bonds break, as few are new, and as vectors they lie within 0.3 Å of the crystal's on average, and keep 40% of the differences between their lengths. A bond that moves by over 1.2 Å counts as broken.", "known_errors": ["r²SCAN+rVV10's adsorption energies of water, with no vibrations, against 10 heats measured on oxides' powders: 39% off on average (our mark is 25%), and 10 are too large in size; the changes between them are 59% off (mark 50%), and 26 of 33 go the right way. This missed our marks.", "r²SCAN+rVV10's adsorption energies of water and ammonia, with no vibrations, against 6 from thermal desorption off single faces of TiO2 and MgO: 24% off on average (our mark is 25%), and 5 are too large in size; the changes between them are 40% off (mark 50%), and 6 of 6 go the right way. This met our marks.", "r²SCAN+rVV10's surface energies with water, against 7 measured on powders: 62% off on average (our mark is 25%), and 0 are too large in size; the changes between them are 92% off (mark 50%), and 13 of 17 go the right way. This missed our marks.", "The crystals' ionisation energies in HSE06, one-shot or self-consistent, against 9 from photoemission on oxides and GaN: 7% off on average (our mark is 10%), and 3 are too large in size; the changes between them are 71% off (mark 50%), and 24 of 27 go the right way. This missed our marks.", "A search with twice the effort, from another seed, found a lower form, by over 0.02 J/m², in 3 of 34 films with an ending or moved ions that keep their phase. The largest gain was 0.09 J/m², or 8% of their mean surface energy.", "The records give the forms so found, but a film with no such start may have missed as much.", "With hydrogen on the faces, the levels depend on which of several nearly tied arrangements is lowest. In 33 of our first 94 watered films with several forms, those within 0.1 eV of each other differed by over 0.5 eV in the vacuum's step, and by up to 1.9 eV, or 30% of an ionisation energy.", "In PBEsol, Quantum ESPRESSO's energies for each area differ from VASP's by 1.1% on average, in 82 of our bare films.", "On average over the 319 of our bare ZrO2 films that had both, one-shot HSE06 differs from self-consistent HSE06 by 0.2% in the energy for each area, +0.05 eV (+0.6%) in the ionisation energy and +0.12 eV (+2.4%) in the gap."], "doubts": ["Some of these results are doubtful; see the notes after them."], "thickness_at_the_crystal's_density_nm": 1.53, "r²SCAN+rVV10_phase": "Of the 48 bonds that its middle has as cut, it has broken 0, and it has made 0 new. As vectors they lie 0.02 Å from the crystal's, and have 99% of the differences between their lengths. The coordination there is 6.8. So it keeps its phase.", "energies": {"about": "The film's energy over that of its crystal and the gases, for the area of its two faces, so it's their mean. The cell takes up 4 H2O, as free molecules at 0 K.", "surface_energy_J_per_m2": {"r²SCAN+rVV10": -0.226, "r²SCAN": -0.256, "PBEsol": -0.292, "LDA": -0.628, "one-shot HSE06": -0.111, "HSE06": -0.117}, "the_compound's_usual_phase": "monoclinic (P2₁/c)", "the_film's_energy_over_that_phase's_crystal_and_the_gases_meV_per_cation": {"r²SCAN+rVV10": -1.2, "r²SCAN": 9.4, "PBEsol": -1.8, "LDA": -118.2, "one-shot HSE06": 66.0, "HSE06": 63.1}, "its_own_crystal's_part_of_that_meV_per_cation": {"r²SCAN+rVV10": 60.9, "r²SCAN": 79.8, "PBEsol": 78.7, "LDA": 54.7, "one-shot HSE06": 96.6, "HSE06": 95.3}, "coverage": "7.56 × (H2O taken up) per nm²", "energy_of_the_change_from_the_bare_film_eV": {"for": "each (H2O taken up)", "r²SCAN+rVV10": -1.951, "r²SCAN": -1.758, "PBEsol": -1.748, "LDA": -2.295, "one-shot HSE06": -1.566, "HSE06": -1.57, "methods_agree_on_the_sign": "yes"}}, "r²SCAN+rVV10_stress": {"about": "The film's stress beyond its crystal's, as the mean of its two faces. It's positive where a face would shrink, and x is along the cell's first axis.", "surface_stress_N_per_m": {"xx": -0.72, "yy": 0.23, "xy": 0.01}}, "levels_eV": {"the_top's_vacuum_over_the_bottom's": {"r²SCAN+rVV10": 0.01, "r²SCAN": 0.01, "PBEsol": 0.01, "LDA": 0.01, "HSE06": 0.01}, "about_the_edges": "Against the vacuum beside each face. The film's own edges are its last filled and first empty levels, wherever in the film they lie. The crystal's edges are those of the bulk, placed by the mean potential at the middle layers' cations, so they leave out surface states and confinement.", "the_film's_own_edges": {"r²SCAN+rVV10": {"top": {"ionisation_energy": 5.98, "electron_affinity": 1.33}, "bottom": {"ionisation_energy": 5.97, "electron_affinity": 1.32}, "gap": 4.65}, "one-shot HSE06": {"top": {"ionisation_energy": 6.75, "electron_affinity": 0.85}, "bottom": {"ionisation_energy": 6.74, "electron_affinity": 0.84}, "gap": 5.9}, "HSE06": {"top": {"ionisation_energy": 6.72, "electron_affinity": 0.94}, "bottom": {"ionisation_energy": 6.71, "electron_affinity": 0.93}, "gap": 5.78}}, "the_crystal's_edges": {"r²SCAN+rVV10": {"top": {"ionisation_energy": 6.1, "electron_affinity": 1.52}, "bottom": {"ionisation_energy": 6.09, "electron_affinity": 1.51}, "gap": 4.58}, "one-shot HSE06": {"top": {"ionisation_energy": 6.82, "electron_affinity": 1.03}, "bottom": {"ionisation_energy": 6.81, "electron_affinity": 1.02}, "gap": 5.79}, "HSE06": {"top": {"ionisation_energy": 6.82, "electron_affinity": 1.12}, "bottom": {"ionisation_energy": 6.81, "electron_affinity": 1.11}, "gap": 5.7}}, "change_in_the_crystal's_ionisation_energy_from_the_bare_film_as_the_faces'_mean": {"r²SCAN+rVV10": -2.0, "one-shot HSE06": -2.01, "HSE06": -2.03, "methods_agree_on_the_sign": "yes"}}, "r²SCAN+rVV10_structure": {"about": "Coordinations are Hoppe's effective ones, with their weighted bond lengths. An anion's charge is Bader's, with its hydrogens'. A face's anions are those down to 1.2 Å under its outer layer of cations.", "space_group_within_0.05_A": "Pcc2", "its_cut_leaves_two_like_faces": true, "the_crystal": {"coordination": 6.7, "bond_A": 2.156, "bader_charge_e": 2.69, "anions": ["8 O on 4 cations at 2.23 Å, -1.34 e"]}, "layers_of_cations_from_the_top": {"coordination": [7.6, 6.3, 6.8, 6.8, 6.3, 7.6], "bond_A": [2.2, 2.137, 2.161, 2.161, 2.137, 2.2], "bader_charge_e": [2.71, 2.68, 2.69, 2.69, 2.68, 2.71]}, "spacings_between_them_A": [2.541, 2.537, 2.545, 2.537, 2.541], "their_changes_from_the_crystal's_percent": [0.0, -0.2, 0.1, -0.2, 0.0], "each_face's_anions_and_any_foreign_ones_inside": {"top": ["4 OH on 2 cations at 2.23 Å, -0.69 e"], "bottom": ["4 OH on 2 cations at 2.23 Å, -0.69 e"]}, "cell_A": [[5.084, 0.0, 0.0], [0.0, 5.204, 0.0], [0.0, 0.0, 30.8]], "fractional_positions": {"H": "0.2580 0.2360 0.7731; 0.2402 0.7360 0.7731; 0.5517 0.9628 0.7496; 0.9468 0.4628 0.7495; 0.9470 0.9643 0.2506; 0.5516 0.4643 0.2506; 0.2399 0.2368 0.2269; 0.2587 0.7368 0.2269", "O": "0.3133 0.1657 0.7457; 0.1851 0.6657 0.7457; 0.6826 0.8282 0.7426; 0.8158 0.3282 0.7426; 0.2649 0.7955 0.6667; 0.2336 0.2955 0.6667; 0.7665 0.7006 0.6650; 0.7321 0.2006 0.6650; 0.2471 0.6975 0.5827; 0.2515 0.1975 0.5827; 0.7457 0.7970 0.5822; 0.7529 0.2970 0.5822; 0.7495 0.6980 0.5001; 0.2495 0.7991 0.5001; 0.7494 0.1980 0.5000; 0.2495 0.2991 0.5000; 0.7530 0.7979 0.4180; 0.7458 0.2979 0.4179; 0.2515 0.6982 0.4173; 0.2473 0.1982 0.4173; 0.7321 0.7023 0.3351; 0.7666 0.2023 0.3351; 0.2336 0.7973 0.3333; 0.2652 0.2973 0.3333; 0.8159 0.8298 0.2575; 0.6827 0.3298 0.2575; 0.1850 0.1674 0.2544; 0.3136 0.6674 0.2544", "Zr": "0.5069 0.5001 0.7062; 0.9916 0.0001 0.7062; 0.0014 0.4946 0.6237; 0.4970 0.9946 0.6237; 0.9983 0.9981 0.5414; 0.5003 0.4981 0.5414; 0.4999 0.9987 0.4587; 0.9987 0.4986 0.4587; 0.4975 0.4956 0.3764; 0.0011 0.9956 0.3764; 0.9918 0.5020 0.2938; 0.5069 0.0020 0.2938"}}, "notes_on_the_results": {"doubts": ["The bare film that its change counts from is only metastable, 0.54 J/m² over one that has left the phase, in r²SCAN+rVV10."]}, "run_times": ["a crystal's r²SCAN+rVV10 relaxation in VASP, with steps from PET-MAD, 2 runs (12 atoms): 274 to 305 s each on 16 vCPUs (AMD EPYC).", "a search of the faces with the learned potential PET-MAD, 5 runs (36 to 48 atoms): 172 to 454 s each on 16 vCPUs (AMD EPYC, Intel Xeon).", "a film's r²SCAN+rVV10 relaxation in VASP, with steps from PET-MAD, 4 runs (36 to 48 atoms): 524 to 1,263 s each on 16 vCPUs (AMD EPYC, Intel Xeon).", "relaxations with the learned potential PET-MAD, 6 runs (36 to 48 atoms): 42 to 82 s each on 8 vCPUs (AMD EPYC, Intel Xeon).", "a film's single points in VASP, in r²SCAN+rVV10, r²SCAN, PBEsol and the LDA, with Bader's charges by critic2, 2 runs (36 to 48 atoms): 605 to 775 s each on 16 vCPUs (AMD EPYC).", "a film's one-shot HSE06 single point in VASP, after one in r²SCAN+rVV10, 2 runs (36 to 48 atoms): 319 to 410 s each on 16 vCPUs (AMD EPYC, Intel Xeon).", "a film's HSE06 single point in VASP, after one in r²SCAN+rVV10, 2 runs (36 to 48 atoms): 2,732 to 3,242 s each on 32 vCPUs (AMD EPYC).", "a crystal's single points in VASP, in r²SCAN+rVV10, r²SCAN, PBEsol and the LDA, with Bader's charges by critic2 (12 atoms): 221 s on 8 vCPUs (AMD EPYC).", "a crystal's one-shot HSE06 single point in VASP, after one in r²SCAN+rVV10, 3 runs (12 atoms): 158 to 197 s each on 8 vCPUs (AMD EPYC).", "a crystal's HSE06 single point in VASP, after one in r²SCAN+rVV10 (12 atoms): 736 s on 16 vCPUs (AMD EPYC).", "a crystal's single points in VASP, in r²SCAN+rVV10, r²SCAN, PBEsol and the LDA, with Bader's charges by critic2, 2 runs (12 atoms): 155 to 179 s each on 16 vCPUs (AMD EPYC).", "a crystal's HSE06 single point in VASP, after one in r²SCAN+rVV10, 2 runs (12 atoms): 952 to 1,148 s each on 32 vCPUs (AMD EPYC).", "a molecule's r²SCAN+rVV10 relaxation in VASP, and its single points in the other functionals (3 atoms): 457 s on 16 vCPUs (AMD EPYC)."]}